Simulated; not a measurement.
{"formula": "Na3TcF8", "space_group": "Pm-3m", "property": "effective masses", "method": {"name": "r²SCAN without spin–orbit coupling or phonons, as the bare bands' conductivity masses, averaged over each edge's carriers at 300 K", "program": "The DFT code and BoltzTraP2 26.3.1"}, "notes": ["The distance to the next band is the least at one k-point, among the states within 0.1 eV of the edge.", "The moments are held in their order, which a real crystal may have lost at 300 K. Another order, even of nearly the same energy, can halve or double a heavy mass.", "Values are capped at 50 mₑ. A heavier mass is only rough, and the interpolation's noise can make it far too light.", "The remaining notes are on the crystal's structure and ground state.", "r²SCAN can choose the wrong magnetic order, or give one to a crystal that really has none."], "caution": "Some of these results are doubtful; see the notes after them.", "values": {"electron_mass_mₑ": "over 50", "electron_density_of_states_mass_mₑ": 46, "effective_density_of_conduction_states_at_300_K_per_cm3": 7.9e+21, "distance_to_the_next_conduction_band_of_its_spin_eV": 0.0, "hole_mass_mₑ": "over 50", "hole_density_of_states_mass_mₑ": 42, "effective_density_of_valence_states_at_300_K_per_cm3": 6.9e+21, "distance_to_the_next_valence_band_of_its_spin_eV": 0.0}, "structure": {"cell": {"a": 5.207}, "sites": [["Na", "3c", 0, 0.5, 0.5], ["Tc", "1a", 0, 0, 0], ["F", "8g", 0.2225, 0.2225, 0.2225]], "relaxed_in": "r²SCAN", "starting_structure": "a calculated one from the Alexandria database"}, "ground_state": {"method": "r²SCAN", "program": "dft", "energy_above_hull_meV_per_atom": 19, "magnetic_order": "antiferromagnetic"}, "notes_on_the_results": {"notes": ["Electrons: 280 mₑ in all directions. Their density-of-states mass, with all bands and valleys, is 46.4 mₑ. At the edge's own wavevector, the next band of its spin lies 0.03 eV higher. Among the states within 0.1 eV of the edge, that vertical distance falls to zero.", "Holes: 67 mₑ in all directions. Their density-of-states mass, with all bands and valleys, is 42.3 mₑ. At the edge's own wavevector, the next band of its spin lies 0.04 eV lower. Among the states within 0.1 eV of the edge, that vertical distance falls to zero.", "The magnetic cell is twice as large as the crystal's primitive cell. That folds the bands, so the next band can be the same one, brought from another wavevector.", "The remaining notes are on the crystal's structure and ground state.", "Without a U, the gap in r²SCAN of a compound with moments on an open d shell can be several times too narrow."], "on_the_method": {"known_error": "We have no test on magnets or on bands as narrow as its electrons' and holes', whose masses depend strongly on the functional, and whose real carriers often hop as small polarons."}}, "run_times": {"this_property": ["r²SCAN single point with band energies, 4 runs (24 atoms, 128 k-points, spin-polarised): from 13 s (bands at 16 k-points) to 86 s (bands at 320 k-points) on 16 vCPUs (Intel Xeon), summing to 3.5 min.", "BoltzTraP2, band interpolation and Boltzmann transport (24 atoms, 8 bands, 16 irreducible k-points): 4 s on 4 vCPUs (AMD EPYC).", "Together these used 55 vCPU-minutes."]}}